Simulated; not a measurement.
{"fragment": "CHC", "formula": "C2H", "covered_by": "CH3C*, 5 in the cell, or 4.8 a nm²", "face": "Ir(111)", "about": "Part of a network of reactions for the thermal atomic layer deposition of Ir on itself. The slab was cut from the crystal at rev-vdW-DF2's lattice (a = 3.859 Å), and is 11.1 Å thick, with its lowest 67% of atoms held. In rev-vdW-DF2's tests of this slab with Cl, CO and an adatom, a finer k-mesh than the energies' moved an energy of adsorption by up to 0.02 eV (1.0%), a wider cell (where the site was the same) by 0.05 eV (2.3%), and more held layers by 0.06 eV (2.9%), where the percentages are of those energies' mean size.", "method": "Plane-wave PAW DFT in our DFT code. rev-vdW-DF2 made the structures and vibrations, from starts that learned potentials proposed, and r²SCAN+rVV10, optB88-vdW and RPBE are single points on those structures. optB88-vdW is close kin to rev-vdW-DF2, so their agreement shows little. RPBE has no dispersion, so it binds large fragments too weakly, to the slab and to each other. A star marks what is adsorbed. Energies are electronic, with no zero-point energy unless they say so. PET-MAD ran with D3 dispersion. The slab is Ir96, with its lowest 64 atoms held, in a cell of 1.03 nm² by 27.5 Å, with a dipole correction. Its k-mesh is 2×2 shifted for structures and 3×3 shifted for energies, which are extrapolated from a Gaussian smearing of 0.2 eV. Each energy had a search for lower electronic states. rev-vdW-DF2's also tested for a magnet, and the other methods have spin only where it found one. In a bond or a structure the slab's atoms are marked (s) and the layer's (l), and z is from the slab's highest atom under the layer alone. Atoms count as bonded within 1.22 times the sum of their covalent radii plus 0.1 Å, and hollows of different stacking aren't told apart. Wavenumbers are with the slab held still, so by the reduced mass the stretch of a bond to one of its atoms is too low, by up to about half where that atom is much the lighter. The layer is held still too, so the stretch of a heavy atom's bond to one of its light atoms can be several times too low. The layer's copies are spectators, and whatever the equation names is added to them. Every structure has that same count, which stay whole on the slab but are arranged anew, and its energy is taken against the layer alone, as its own search arranged it, which needn't be the lowest way. What is added can squeeze the spectators into the rest of a small cell, which can cost more than on a wide face at this coverage. Only a metal atom that is added, bare or in a complex, may bond to spectators, and not if one of its ligands is their like. Any other bond to one counts as another species, and so as another step. Whether such a layer would form, or last at a process's temperature, isn't tested here.", "the_layer_alone_in_rev-vdW-DF2": {"copies_by_their_bonds": {"C to 3 Ir": 5}}, "known_errors": ["Against 9 binding energies of H, O and small molecules on Ru, Rh and Ir, derived from measurements, the mean absolute error was 0.33 eV (29% of the mean size) in rev-vdW-DF2, 0.49 (43%) in r²SCAN+rVV10, 0.33 (29%) in optB88-vdW and 0.29 (25%) in RPBE. In rev-vdW-DF2, all of them were too strong. RPBE's error is mostly that of NH₃ and two alkanes, which it binds too weakly or not at all. In rev-vdW-DF2, 7 differences between them of over 0.2 eV (0.61 on average) were 25% off, and 100% had the right sign. So rev-vdW-DF2 missed our pass mark (0.2 eV and 25%, with differences under 50% off and 85% right in sign). Trends between faces are barely tested. No measured case had a halogen, a precursor or a large ligand, or was on Mo or a compound.", "That check is of clean faces. Among spectators only two values were checked, water's binding among O on Ru and CO's barrier to burning among O on Rh (with 0.44 of a layer, against the measured 0.5), and the mean absolute error was 0.18 eV (20% of the mean size) in rev-vdW-DF2, 0.33 (37%) in r²SCAN+rVV10, 0.18 (21%) in optB88-vdW and 0.27 (30%) in RPBE. These are too few for a pass.", "A lower arrangement may exist. A fragment that is no step's reactant has seldom had such a start.", "Of 161 random states and tops on covered faces, a search twice as long from another seed found one lower by over 0.1 eV for 29 (18%), by 1.12 eV at most, and only a higher one for 25. It found one for 1 of the 2 that had none.", "In 14 random cases with no spin in the narrower cells, VASP's r²SCAN+rVV10 gave the saddles' heights over their two ends within 0.008 eV of this program's on average (1.0% of their mean size), and 0.04 eV at worst."], "search": "The learned potential PET-MAD relaxed 72 starts, and then 32 changes to the lowest. Some were set aside, as a spectator broke up (7 starts). Another learned potential relaxed the lowest again. DFT relaxed 5 of the proposed structures.", "reaction": "2 CH4(g) → CHC* + 3.5 H2(g)", "its_energy_eV": {"covered": {"rev-vdW-DF2": 3.01, "r²SCAN+rVV10": 3.13, "optB88-vdW": 3.11, "RPBE": 3.84, "range": "0.83 eV, 25% of their mean size (0.12 eV without RPBE)", "signs": "agree"}, "clean": {"rev-vdW-DF2": 2.51, "r²SCAN+rVV10": 2.61, "optB88-vdW": 2.62, "RPBE": 3.21}}, "rise_from_the_clean_face_eV": {"rev-vdW-DF2": 0.5, "r²SCAN+rVV10": 0.52, "optB88-vdW": 0.49, "RPBE": 0.63, "range": "0.14 eV, 26% of their mean size (0.03 eV without RPBE)", "signs": "agree"}, "in_rev-vdW-DF2": {"bonded": "C to 3 Ir; C to 2 Ir", "bonded_on_the_clean_face": "C to 3 Ir; C to 2 Ir", "bonds_to_the_slab_Å": {"C1–Ir(s)": [1.91, 2.21, 2.24], "C2–Ir(s)": [2.15, 2.17]}, "own_bonds_Å": {"C1–C2": 1.35, "C2–H3": 1.09}, "bader_charge_e": -0.49, "bader_charges_e": {"C1": -0.36, "C2": -0.23, "H3": 0.1}, "work_function_eV": {"the_layer_alone": 4.08, "with_it": 3.9}, "wavenumbers_cm-1": "238 267 289 430 525 710 882 1419 3142", "to_the_nearest_spectators_Å": ["H3–C(l) 3.02", "H3–H(l) 3.11", "C1–H(l) 3.20"], "structure_Å": "C1 0.00 0.00 1.23; C2 -1.15 -0.62 1.59; H3 -1.64 -0.90 2.52; Ir(s) -0.36 -1.72 -0.11; Ir(s) -1.71 0.63 -0.06; Ir(s) 1.20 0.64 -0.11; C(l) -4.26 -2.38 2.72; H(l) -0.47 -3.72 3.09; H(l) 1.04 2.49 2.95"}, "run_times": ["a search for a fragment's layers with the learned potential PET-MAD (156 atoms): 2,555 s on 16 vCPUs (AMD EPYC).", "anneals by molecular dynamics, and relaxations with a learned potential, and not DFT (121 atoms): 56 s on one shared H100.", "relaxations with a learned potential, and not DFT, 2 runs (121 to 124 atoms): 1 to 2 s each on one shared H100.", "rev-vdW-DF2 relaxation of a slab in our DFT code, 9 runs (121 to 124 atoms): 77 to 532 s each on 16 vCPUs (AMD EPYC, Intel Xeon).", "rev-vdW-DF2 single point on a slab in our DFT code, with a search for lower electronic states, 3 runs (121 to 124 atoms): 74 to 857 s each on 16 vCPUs (AMD EPYC).", "a search for a fragment's poses with the learned potential PET-MAD (99 atoms): 126 s on 16 vCPUs (AMD EPYC).", "a search for a fragment's poses among spectators with the learned potential PET-MAD (124 atoms): 495 s on 16 vCPUs (AMD EPYC).", "r²SCAN+rVV10 single point on a slab in our DFT code, with a search for lower electronic states, 2 runs (121 to 124 atoms): 215 to 223 s each on 16 vCPUs (AMD EPYC).", "optB88-vdW single point on a slab in our DFT code, with a search for lower electronic states, 2 runs (121 to 124 atoms): 69 to 79 s each on 16 vCPUs (AMD EPYC).", "RPBE single point on a slab in our DFT code, with a search for lower electronic states, 2 runs (121 to 124 atoms): 62 to 110 s each on 16 vCPUs (AMD EPYC).", "rev-vdW-DF2 force constants of an adsorbate by finite differences in our DFT code (124 atoms): 1,111 s on 16 vCPUs (AMD EPYC)."]}